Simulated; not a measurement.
{"formula": "TiSn(PO4)2", "space_group": "P2_1/m", "property": "band gap under pressure", "method": {"name": "r²SCAN, from cells of slightly less and more volume with the shape and atoms relaxed, at 0 K", "program": "dft", "known_error": "In our tests of r²SCAN on nine mostly stiff crystals without moments, the gap's dE/d ln V was on average 1.0 eV from the measured one and its dE/dP 7 meV per GPa, though a soft crystal's error per GPa can be many times that."}, "notes": ["The slopes leave out spin–orbit coupling, which can change them.", "The remaining notes are on the crystal's structure and ground state.", "The gap in r²SCAN is typically 20 to 30% too narrow, by our tests."], "caution": "Some of these results are doubtful; see the notes after them.", "values": {"gap_slope_with_pressure_meV_per_GPa": null, "gap_slope_with_log_volume_eV": null, "least_direct_gap_slope_with_log_volume_eV": null, "hydrostatic_bulk_modulus_GPa": 43.2}, "structure": {"cell": {"a": 4.99, "b": 6.25, "c": 10.517, "beta": 100.52}, "sites": [["Ti", "2e", 0.1625, 0.25, 0.2021], ["Sn", "2e", 0.2719, 0.25, 0.6803], ["P", "2e", 0.8072, 0.25, 0.3752], ["P", "2e", 0.8806, 0.25, 0.8991], ["O", "2e", 0.1642, 0.25, 0.8662], ["O", "2e", 0.4986, 0.25, 0.3234], ["O", "2e", 0.867, 0.25, 0.5186], ["O", "2e", 0.9079, 0.25, 0.0488], ["O", "4f", 0.0543, 0.5675, 0.692], ["O", "4f", 0.28, 0.546, 0.1536]], "relaxed_in": "r²SCAN", "starting_structure": "a calculated one from the Alexandria database"}, "ground_state": {"method": "r²SCAN", "program": "dft", "energy_above_hull_meV_per_atom": 73, "band_gap_eV": 2.22, "band_gap_with_spin_orbit_eV": 2.22, "magnetic_order": "none"}, "notes_on_the_results": {"notes": ["With 2% less and more volume (steps of 0.02 in ln V), and the shape and atoms relaxed, the pressure changes by +0.91 and −0.82 GPa, which is a bulk modulus of 43.2 GPa. Each 1% of volume changes a by 0.42%, b by 0.11% and c by 0.59%, and the angles too.", "The r²SCAN gap changes by −36 meV when squeezed and by +25 meV when stretched. Those make no single slope. The squeezed side alone gives a dE/d ln V of 1.81 eV and the stretched side 1.26, and neither counts as a result.", "The least direct gap changes by −43 meV when squeezed and by +31 meV when stretched. Those make no single slope. The squeezed side alone gives a dE/d ln V of 2.15 eV and the stretched side 1.55, and neither counts as a result."]}, "run_times": {"this_property": ["r²SCAN relaxation in a fixed cell, 7 runs (24 atoms, 120 k-points): from 20 s (5 steps) to 79 s (7 steps) on 16 vCPUs, summing to 5.2 min.", "r²SCAN single point with band energies, 3 runs (24 atoms, 30 k-points): from 10 s (bands at 50 k-points) to 26 s (bands at 83 k-points) on 16 vCPUs (Intel Xeon), summing to 50 s.", "Together these used 97 vCPU-minutes."]}}